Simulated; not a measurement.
{"series": "Permittivity and gap: perovskite SrTiO₃ with 1 M for Sr and 1 Al for Ti in 8 formula units, with its cations in a quasi-random order, stress-free", "what_changes": "M", "about": "These values are gathered from the members' own records, and the series may have further members that aren't given here. A pair of members is compared in the methods that have both. The methods disagree on it if two put it in opposite orders, each by more than any stated margin, and it's otherwise too close to tell if one is within that margin. Signs are counted likewise. A percentage is null where the mean size is within the margin. Agreement between methods doesn't show that they're right.", "quantities": [{"quantity": "1000 over the mean static permittivity", "methods_and_checks": ["DFT in VASP at 0 K, in small ordered cells, from structures that the learned potential PET-MAD proposed. Each functional has its own relaxations. A ferroelectric cell's permittivity is that of one frozen domain. So a dopant or strain that makes it more polar can lower it here, and yet raise it at room temperature, by bringing the Curie point nearer. No such permittivity has a check against measurements. Of the checks against measurements that bear on such cells, r²SCAN+rVV10 passed 2 and missed 3, as the members' records say. It missed the check of changes with doping and alloying. A doped cell is one arrangement in one shape of cell, either of which can decide the sign of a change. Undoped SrTiO₃ is slightly ferroelectric here in r²SCAN+rVV10 and PBEsol, but not in the LDA, so a change that undoes this can raise its permittivity. The real crystal isn't polar even when cold, because of its ions' quantum motion, which is left out here."], "members": [{"member": "La", "note": "By formal charges, its ions' shifts give a polarisation in µC/cm² of 1.7 in r²SCAN+rVV10, 3.9 in PBEsol and 1.5 in the LDA. Its own record lists a doubt.", "r²SCAN+rVV10": 3.5, "PBEsol": 3.5, "LDA": 5.1}, {"member": "Nd", "note": "By formal charges, its ions' shifts give a polarisation in µC/cm² of 4.5 in r²SCAN+rVV10, 6 in PBEsol and 3.8 in the LDA. Its own record lists a doubt.", "r²SCAN+rVV10": 5.3, "PBEsol": 4.7, "LDA": 6.7}, {"member": "Y", "note": "By formal charges, its ions' shifts give a polarisation in µC/cm² of 10.5 in r²SCAN+rVV10, 12.4 in PBEsol and 9.3 in the LDA. Its own record lists a doubt.", "r²SCAN+rVV10": 6.9, "PBEsol": 7.9, "LDA": 8.9}], "agreement": {"margin": 0.3, "all methods": {"on_each_member's_sign": {"agree": 3, "disagree": 0}, "on_each_pair's_order": {"agree": 3, "disagree": 0}}, "PBEsol against r²SCAN+rVV10": {"on_each_member's_sign": {"agree": 3, "disagree": 0}, "on_each_pair's_order": {"agree": 3, "disagree": 0}, "mean_difference": 0.133, "mean_absolute_difference_as_percent_of_the_mean_size": 10.2, "mean_absolute_difference_in_changes_between_members_as_percent_of_their_mean_size": 47.1}, "LDA against r²SCAN+rVV10": {"on_each_member's_sign": {"agree": 3, "disagree": 0}, "on_each_pair's_order": {"agree": 3, "disagree": 0}, "mean_difference": 1.67, "mean_absolute_difference_as_percent_of_the_mean_size": 31.8, "mean_absolute_difference_in_changes_between_members_as_percent_of_their_mean_size": 17.6}}}, {"quantity": "the permittivity between fields of ±1 MV/cm along the most polarisable axis", "methods_and_checks": ["DFT in VASP at 0 K, in small ordered cells, from structures that the learned potential PET-MAD proposed. Each functional has its own relaxations. Of the checks against measurements that bear on such cells, r²SCAN+rVV10 passed none and missed 1, as the members' records say. A doped cell is one arrangement in one shape of cell, either of which can decide the sign of a change."], "members": [{"member": "La", "note": "Its own record lists a doubt.", "r²SCAN+rVV10": 138.0, "PBEsol": 154.0, "LDA": 120.0}, {"member": "Nd", "note": "Its own record lists a doubt.", "r²SCAN+rVV10": 137.0, "PBEsol": 149.0, "LDA": 116.0}, {"member": "Y", "note": "Its own record lists a doubt.", "r²SCAN+rVV10": 136.0, "PBEsol": 142.0, "LDA": 113.0}], "agreement": {"margin": 3.6, "all methods": {"on_each_member's_sign": {"agree": 3, "disagree": 0}, "on_each_pair's_order": {"agree": 0, "disagree": 0, "too_close_to_tell": 3}}, "PBEsol against r²SCAN+rVV10": {"on_each_member's_sign": {"agree": 3, "disagree": 0}, "on_each_pair's_order": {"agree": 0, "disagree": 0, "too_close_to_tell": 3}, "mean_difference": 11.3, "mean_absolute_difference_as_percent_of_the_mean_size": 8.3, "mean_absolute_difference_in_changes_between_members_as_percent_of_their_mean_size": null}, "LDA against r²SCAN+rVV10": {"on_each_member's_sign": {"agree": 3, "disagree": 0}, "on_each_pair's_order": {"agree": 0, "disagree": 0, "too_close_to_tell": 3}, "mean_difference": -20.7, "mean_absolute_difference_as_percent_of_the_mean_size": 15.1, "mean_absolute_difference_in_changes_between_members_as_percent_of_their_mean_size": null}}}, {"quantity": "the gap, in eV", "methods_and_checks": ["DFT in VASP at 0 K, in small ordered cells, from structures that the learned potential PET-MAD proposed. Each functional has its own relaxations, but for the hybrids and any G₀W₀, which are on the r²SCAN+rVV10 structures. Of the checks against measurements that bear on such cells, HSE06 passed 1 and missed none, as the members' records say. A doped cell is one arrangement in one shape of cell, either of which can decide the sign of a change."], "members": [{"member": "La", "note": "Its own record lists a doubt.", "r²SCAN+rVV10": 2.31, "PBEsol": 1.99, "LDA": 1.96, "HSE06": 3.44, "dielectric-dependent hybrid": 3.43}, {"member": "Nd", "note": "Its own record lists a doubt.", "r²SCAN+rVV10": 2.38, "PBEsol": 2.06, "LDA": 2.01, "HSE06": 3.51, "dielectric-dependent hybrid": 3.51}, {"member": "Y", "note": "Its own record lists a doubt.", "r²SCAN+rVV10": 2.52, "PBEsol": 2.2, "LDA": 2.15, "HSE06": 3.66, "dielectric-dependent hybrid": 3.67}], "agreement": {"margin": 0.02, "all methods": {"on_each_member's_sign": {"agree": 3, "disagree": 0}, "on_each_pair's_order": {"agree": 3, "disagree": 0}}, "PBEsol against r²SCAN+rVV10": {"on_each_member's_sign": {"agree": 3, "disagree": 0}, "on_each_pair's_order": {"agree": 3, "disagree": 0}, "mean_difference": -0.32, "mean_absolute_difference_as_percent_of_the_mean_size": 13.3, "mean_absolute_difference_in_changes_between_members_as_percent_of_their_mean_size": 0.0}, "LDA against r²SCAN+rVV10": {"on_each_member's_sign": {"agree": 3, "disagree": 0}, "on_each_pair's_order": {"agree": 3, "disagree": 0}, "mean_difference": -0.363, "mean_absolute_difference_as_percent_of_the_mean_size": 15.1, "mean_absolute_difference_in_changes_between_members_as_percent_of_their_mean_size": 9.5}, "HSE06 against r²SCAN+rVV10": {"on_each_member's_sign": {"agree": 3, "disagree": 0}, "on_each_pair's_order": {"agree": 3, "disagree": 0}, "mean_difference": 1.13, "mean_absolute_difference_as_percent_of_the_mean_size": 47.2, "mean_absolute_difference_in_changes_between_members_as_percent_of_their_mean_size": 4.8}, "dielectric-dependent hybrid against r²SCAN+rVV10": {"on_each_member's_sign": {"agree": 3, "disagree": 0}, "on_each_pair's_order": {"agree": 3, "disagree": 0}, "mean_difference": 1.13, "mean_absolute_difference_as_percent_of_the_mean_size": 47.2, "mean_absolute_difference_in_changes_between_members_as_percent_of_their_mean_size": 14.3}}}]}